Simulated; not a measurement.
{"formula": "Fe3Co", "space_group": "Cmmm", "property": "magnetocrystalline anisotropy and orbital moments", "method": {"name": "r²SCAN with spin–orbit coupling, in the projected form, by second variation, summed by tetrahedra", "program": "dft", "known_error": "On 20 ferromagnetic metals in our tests, given their measured structures and orders, it had the measured easy direction for 16 and the anisotropy constant within a factor of two for 10, but another order can reverse its sign. r²SCAN has no unique form for spins that can tilt. On 60 random magnets with small cells, in the DFT code but with smearing, older PAW data and coarser k-meshes, the spin–orbit part in its multicollinear form, which we trust less, differed from the projected form's by a median of 21%, and had the other sign for 6. In the projected form, second variation came within 10% of self-consistent runs for 56 of the 58 of those that had both."}, "notes": ["The anisotropy field is 2K/M, the magnetic hardness is √(K/μ₀M²), and the bound on the energy product is for a coercivity as large as that field.", "The anisotropy is for 0 K, and includes the dipolar energy. We haven't tested the orbital moments against measurements.", "An element's sites are numbered as they come in the structure.", "The remaining notes are on the crystal's structure and ground state.", "r²SCAN puts the magnetic metals Cr, Fe and Co too low in energy beside many of their compounds, so one that has been made can seem unstable, most of all where that element is among its competing phases.", "r²SCAN can give a metal moments that are too large, or that the real one lacks, and can choose the wrong order."], "caution": "The crystal's structure or ground state is in some doubt; see the notes after the results.", "structure": {"cell": {"a": 2.847, "b": 4.025, "c": 8.027}, "sites": [["Fe", "2a", 0, 0, 0], ["Fe", "4l", 0, 0.5, 0.2531], ["Co", "2d", 0, 0, 0.5]], "relaxed_in": "r²SCAN", "starting_structure": "a calculated one from the Alexandria database"}, "values": {"anisotropy_constant_MJ_per_m3": 0.18, "anisotropy_energy_meV_per_magnetic_atom": 0.013, "easy_axis": "c", "hard_axis": "b", "direction_is_clear_of_the_k_point_error": true, "anisotropy_field_T": 0.18, "magnetic_hardness_parameter": 0.19, "bound_on_the_energy_product_kJ_per_m3": 340, "spin_magnetisation_T": 2.5, "orbital_moments_μB": {"spins along c": {"Fe1": 0.05, "Fe2": 0.051, "Co": 0.077}, "spins along a": {"Fe1": 0.049, "Fe2": 0.05, "Co": 0.075}}}, "measured": ["Measured on Fe3Co (phase not stated): saturation magnetisation 2.504 T (298 K)."], "ground_state": {"method": "r²SCAN", "program": "dft", "energy_above_hull_meV_per_atom": 51, "magnetic_order": "ferromagnetic"}, "notes_on_the_results": {"notes": ["Spin–orbit coupling is added to the collinear state by second variation. In r²SCAN the spin moments within atomic spheres are Fe1 2.76, Fe2 2.81, Co 2.04 μB. The magnetic atoms are taken to be those of Fe1, Fe2 and Co.", "The easiest direction is c. Spins along a cost 0.0132 meV per magnetic atom more, and along b, the hardest, 0.0173. The barrier between the first two is K = 0.184 MJ/m³, to within about 0.043 from the k-points and how they are summed.", "In meV per magnetic atom, the energy along a less that along c is made of +0.0100 from spin–orbit coupling in second variation with smearing, +0.0055 from removing the smearing and −0.0022 from the dipolar fields between the atoms (without a sample's shape). Half the change in each element's spin–orbit energy is Fe +0.0230, Co −0.0134. That splits what two elements cause together equally between them, and would add up to the first part if second order were exact. The shares leave out what removing the smearing adds, so they are at best a rough guide to which element causes the anisotropy.", "Orbital moments are means over a site's atoms, projected on orthogonalised (Löwdin) atomic orbitals, in second variation, and positive where parallel to the atom's spin.", "The dipolar part is summed over the spin density of the run without spin–orbit coupling. It leaves out each atom's field on itself, taking an atom to be all the points that lie nearest to it.", "In its projected form, r²SCAN sees the spin density only along the direction that is being tested, so a tilt of the spins away from that direction has no exchange field.", "The finest k-mesh has 6,480 points. The directions' energies are summed on it by tetrahedra, which have no smearing but converge more slowly with the k-mesh. The density, the spin and orbital moments and the elements' shares have a Gaussian smearing of 0.1 eV. The PAW data and the cutoff, of 561 eV, are the defaults of the DFT code.", "The remaining notes are on the crystal's structure and ground state.", "Another structure of this formula, one from the Materials Project in space group P4/mmm, lies 45 meV per atom below the crystal."]}, "run_times": {"this_property": ["r²SCAN single point (4 atoms, 810 k-points, spin-polarised): 26 s on 4 vCPUs (Intel Xeon).", "NumPy and SciPy, dipolar sum over the spin density: 3 s on 4 vCPUs (Intel Xeon).", "r²SCAN single point with force-theorem magnetic anisotropy, continued from the converged state (4 atoms, 810 k-points, 6,480-point k-mesh for the non-self-consistent bands, spin-polarised): 4.0 min on 4 vCPUs (Intel Xeon).", "Together these used 18 vCPU-minutes."]}}